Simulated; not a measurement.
{"formula": "K2RuBr6", "space_group": "C2/m", "property": "electric field gradients and quadrupole couplings", "method": {"name": "r²SCAN+rVV10", "program": "dft", "known_error": "In our tests on 74 crystals, none a known magnet or with a U, 83 quadrupole couplings lay typically 10% from the measured ones, but small ones can be far off, and in four salts with nearly degenerate d orbitals Fe's Mössbauer splittings were mostly 1.6 to 3 times too large."}, "notes": ["The gradients are for atoms at rest. Vzz is the tensor's principal value of largest size. A coupling is the size of eQVzz/h, for the isotope's tabulated quadrupole moment Q (Stone, IAEA, INDC(NDS)-0833, 2021). A site's number counts its element's sites in the structure's order.", "The gradients are those of the magnetic state, whose order, uneven filling of the orbitals or slight distortion can give a site a gradient or an asymmetry that the structure's symmetry forbids. Where it makes a site's atoms differ, the largest is given. An NQR line leaves out the hyperfine field of that order, which would split it.", "The remaining notes are on the crystal's structure and ground state.", "Without a U, the gap in r²SCAN+rVV10 of a compound with moments on an open d shell can be several times too narrow.", "r²SCAN+rVV10 can choose the wrong magnetic order, or give one to a crystal that really has none."], "caution": "The crystal's structure or ground state is in some doubt; see the notes after the results.", "values": {"sites": {"K1": {"Vzz_1e21_V_per_m2": -0.5, "asymmetry": 0.28, "isotope": "39K", "quadrupole_coupling_size_MHz": 0.73, "highest_NQR_line_MHz": 0.37}, "K2": {"Vzz_1e21_V_per_m2": -0.41, "asymmetry": 0.3, "isotope": "39K", "quadrupole_coupling_size_MHz": 0.595, "highest_NQR_line_MHz": 0.302}, "Ru": {"Vzz_1e21_V_per_m2": 19.5, "asymmetry": 0.23, "isotope": "101Ru", "quadrupole_coupling_size_MHz": 217, "highest_NQR_line_MHz": 64.3}, "Br1": {"Vzz_1e21_V_per_m2": 34.9, "asymmetry": 0.07, "Vzz_axis": "towards a neighbouring Ru", "isotope": "79Br", "quadrupole_coupling_size_MHz": 261, "highest_NQR_line_MHz": 130}, "Br2": {"Vzz_1e21_V_per_m2": 34.0, "asymmetry": 0.07, "Vzz_axis": "towards a neighbouring Ru", "isotope": "79Br", "quadrupole_coupling_size_MHz": 254, "highest_NQR_line_MHz": 127}, "Br3": {"Vzz_1e21_V_per_m2": 36.3, "asymmetry": 0.17, "Vzz_axis": "towards a neighbouring Ru", "isotope": "79Br", "quadrupole_coupling_size_MHz": 271, "highest_NQR_line_MHz": 136}, "Br4": {"Vzz_1e21_V_per_m2": 35.8, "asymmetry": 0.2, "Vzz_axis": "towards a neighbouring Ru", "isotope": "79Br", "quadrupole_coupling_size_MHz": 267, "highest_NQR_line_MHz": 135}}}, "structure": {"cell": {"a": 12.244, "b": 7.354, "c": 12.055, "beta": 102.76}, "sites": [["K", "4i", 0.1166, 0, 0.3687], ["K", "4i", 0.3812, 0, 0.1291], ["Ru", "4i", 0.2511, 0, 0.7488], ["Br", "4i", 0.0997, 0, 0.8539], ["Br", "4i", 0.4031, 0, 0.6455], ["Br", "8j", 0.1479, 0.2605, 0.1195], ["Br", "8j", 0.1495, 0.2393, 0.6181]], "relaxed_in": "r²SCAN+rVV10", "starting_structure": "a calculated one from the Materials Cloud three-dimensional crystals database, as copied in the data set Massive Atomic Diversity"}, "ground_state": {"method": "r²SCAN+rVV10", "program": "dft", "energy_above_hull_meV_per_atom": 0, "magnetic_order": "antiferromagnetic"}, "notes_on_the_results": {"notes": ["By Löwdin's projections, Br1's p orbital along the axis of Vzz holds 1.58 electrons, and the two across it 1.89 each on average; Br3's p orbital along the axis of Vzz holds 1.59 electrons, and the two across it 1.92 each on average; Br4's p orbital along the axis of Vzz holds 1.59 electrons, and the two across it 1.92 each on average. These counts move charge from anions to cations, so they compare only between sites with like neighbours, and to about 0.03 electron. In our tests such counts followed large changes of a gradient, but not always those of about 10%.", "The remaining notes are on the crystal's structure and ground state.", "The crystal's relaxation began in space group Fm-3m with 9 atoms in the primitive cell, and didn't keep that symmetry.", "The ground state leaves out spin–orbit coupling, which is strong on Ru, and can change or remove the moments, and with them the order and any gap."]}, "run_times": {"this_property": ["r²SCAN+rVV10 single point with electric field gradients (36 atoms, 64 k-points, spin-polarised): 2.8 min on 16 vCPUs (AMD EPYC).", "r²SCAN+rVV10 single point (36 atoms, 64 k-points, spin-polarised): 4.0 min on 16 vCPUs (AMD EPYC).", "Together these used 1.8 vCPU-hours."]}}